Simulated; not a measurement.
{"formula": "Cu2ZnSiS4", "space_group": "Pmn2_1", "property": "relaxed structure and ground state", "method": {"name": "revPBE+D3", "program": "dft", "in_general": "The crystal is relaxed with density functional theory in a plane-wave PAW code, using revPBE+D3, with spin. That is revPBE, a GGA functional, with the D3(BJ) correction for dispersion forces. DFT starts from a learned potential's guess (PET-MAD or PET-OMat) where that lies near the starting structure, and from the starting structure too where the guess goes far. A few collinear magnetic orders are tried wherever a moment survives, and the relaxation keeps the starting symmetry unless such an order lowers it. All this is at 0 K, for perfectly ordered crystals, without zero-point energy, spin–orbit coupling or a Hubbard U."}, "structure": {"cell": {"a": 7.219, "b": 6.329, "c": 6.076}, "sites": [["Cu", "4b", 0.2476, 0.1729, 0], ["Zn", "2a", 0, 0.3486, 0.4891], ["Si", "2a", 0, 0.6708, 0.9872], ["S", "2a", 0, 0.3538, 0.8705], ["S", "2a", 0, 0.6817, 0.3385], ["S", "4b", 0.2386, 0.8364, 0.8684]], "relaxed_in": "revPBE+D3", "starting_structure": "a measured one from the Crystallography Open Database", "before_relaxation": {"space_group": "Pmn2_1", "cell": {"a": 7.437, "b": 6.4, "c": 6.139}, "sites": [["Cu", "4b", 0.2474, 0.1743, 0], ["Zn", "2a", 0, 0.3475, 0.496], ["Si", "2a", 0, 0.6743, 0.9921], ["S", "2a", 0, 0.3611, 0.874], ["S", "2a", 0, 0.6784, 0.3411], ["S", "4b", 0.2373, 0.8276, 0.8783]]}}, "values": {"volume_Å3_per_atom": 17.35, "density_g_per_cm3": 4.17, "formation_energy_eV_per_atom": -0.549, "band_gap_eV": 1.61, "least_direct_gap_eV": 1.61, "magnetic_order": "none"}, "measured": ["Measured at an unlisted temperature: a = 7.437 Å, b = 6.400 Å and c = 6.139 Å (Rosmus and Aitken, Acta Crystallographica E, 2011; COD 2229829). The relaxed volume is 5.0% smaller. In the measured cell, the relaxed fractional coordinates put every atom within 0.07 Å of its measured place."], "notes_on_the_results": {"notes": ["Relaxed Cu₂ZnSiS₄: space group Pmn2_1, 16 atoms in the primitive cell, 17.35 Å³ per atom, 4.17 g/cm³", "Neighbours: Cu has 4 S (1 at 2.24, 2 at 2.26 and 1 at 2.28 Å) [CuS₄ tetrahedron, angles 105 to 114°]. Zn has 4 S (1 at 2.30, 1 at 2.32 and 2 at 2.34 Å) [ZnS₄ tetrahedron]. Si has 4 S (1 at 2.13 and 3 at 2.14 Å) [SiS₄ tetrahedron]. S1 has 1 Si at 2.13 Å, 2 Cu at 2.26 Å and 1 Zn at 2.32 Å. S2 has 1 Si at 2.14 Å, 2 Cu at 2.26 Å and 1 Zn at 2.30 Å. S3 has 1 Si at 2.14 Å, 2 Cu at 2.24 and 2.28 Å and 1 Zn at 2.34 Å. The shortest Cu–Zn distance is 3.54 Å, Cu–Cu 3.58 Å, Zn–Si 3.61 Å and Cu–Si 3.61 Å.", "Formation energy: −0.549 eV per atom, from fcc Cu (space group Fm-3m), hcp Zn (space group P6_3/mmc), Si (space group Fd-3m) and orthorhombic S₈ (space group Fddd).", "Magnetism: no moments survive from a start with parallel spins.", "Band gap (revPBE+D3): 1.61 eV, direct, at Γ."]}, "run_times": {"this_calculation": ["revPBE+D3 single point, 2 runs (16 atoms): 15 s (36 k-points, spin-polarised) and 16 s (150 k-points) on 4 vCPUs (AMD EPYC).", "revPBE+D3 relaxation (16 atoms, 36 k-points, 6 steps): 15 s on 4 vCPUs (AMD EPYC).", "revPBE+D3 single point with band energies, 2 runs (16 atoms, 36 k-points): 7 s (bands at 4 k-points) and 26 s (bands at 72 k-points) on 4 vCPUs (AMD EPYC).", "s-dftd3, D3 dispersion energies at several volumes (16 atoms): 2 s on 4 vCPUs (AMD EPYC).", "Together these used 5.4 vCPU-minutes."]}}